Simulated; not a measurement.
{"formula": "Sc6Sb5Te", "space_group": "C2/m", "property": "optical response and colour of a metal", "method": {"name": "r²SCAN+rVV10", "program": "dft", "known_error": "In our tests on 21 metals, its reflectance near 633 nm missed the measured one by 4 percentage points in the median, but by 19 to 28 in copper, TiN and AuAl₂, and in an earlier test by 38 in VN."}, "notes": ["The spectrum is that of independent particles, without local fields or spin–orbit coupling. The free electrons' damping isn't calculated, but taken as 0.1 eV. The transitions between bands are smeared by 0.1 eV, and their lifetimes, which would smooth peaks and dips, are left out.", "A reflectance is a flat surface's at normal incidence, and the colour is that of its mirror reflection in daylight. They and ε are means over polarisations. The film is free-standing and has that mean ε, and the sunlight is AM1.5G. The sphere is far smaller than the wavelength, and a value for a range is a mean over photon energy.", "The lowest plasmon is taken as the first energy at which ε₁ rises through zero with an ε₂ under 2, or under 5 if that zero is sharp. The strongest peak of energy loss can lie far higher. Over 8 eV ε₁ often grazes zero, so the plasmon can be many eV wide, and another zero could have counted. Its energy hasn't been tested against measurement."], "values": {"unscreened_plasma_energy_of_free_electrons_eV": 3.16, "polarisation_of_plasmon_and_onset": "none, as they are those of the mean ε", "lowest_plasmon_eV": 15.9, "interband_onset_eV": null, "reflectance_percent": {"450 nm": 43, "550 nm": 43, "633 nm": 42, "650 nm": 42}, "permittivity_at_633_nm": {"ε1": 9.9, "ε2": 14}, "interband_ε2": {"0.5 eV": 3.0, "0.75 eV": 7.5, "1 eV": 11, "1.25 eV": 11, "1.5 eV": 12, "2 eV": 14, "3 eV": 13, "5 eV": 7.0}, "colour_CIELAB": {"L*": 71, "a*": 0, "b*": 0, "C*": 0}, "sunlight_absorbed_by_an_opaque_piece_percent": 58, "daylight_through_a_10_nm_film_percent": 30, "width_of_hyperbolic_range_eV": 0.0, "absorption_of_a_small_sphere_in_water_um2_per_um3": {"400 to 700 nm": 12, "700 to 1350 nm": 5.2}, "mean_interband_ε2_from_800_to_2500_nm": 9.4}, "structure": {"cell": {"a": 7.171, "b": 12.435, "c": 7.171, "beta": 109.44}, "sites": [["Sc", "4i", 0.2449, 0, 0.7521], ["Sc", "8j", 0.2457, 0.1696, 0.2463], ["Sb", "2a", 0, 0, 0], ["Sb", "4g", 0, 0.3355, 0], ["Sb", "4h", 0, 0.1671, 0.5], ["Te", "2d", 0, 0.5, 0.5]], "relaxed_in": "r²SCAN+rVV10", "starting_structure": "a calculated one from the Alexandria database"}, "ground_state": {"method": "r²SCAN+rVV10", "program": "dft", "energy_above_hull_meV_per_atom": 0, "magnetic_order": "none"}, "notes_on_the_results": {"notes": ["The mean ε₁ first rises through zero at 0.67 eV, but with an ε₂ of 9.5 that is too damped to count as a plasmon. The lowest zero that is sharp, or has little loss, is the plasmon at 15.90 eV.", "Up to 8 eV, the mean ε₂ of the transitions between bands has local peaks of 14 at 2.2 eV, 8.1 at 6.1 eV and 6.7 at 7.3 eV. It is already over 1 at 0.3 eV, the lowest energy that is looked at, so no onset is given. A clear window, in which it stays under 1 just above the plasmon, is looked for only where the plasmon lies under 5 eV.", "Between 0.5 and 5 eV, a small sphere of it in water absorbs with its most prominent peak at 0.63 eV, where its cross-section for each volume is 7.1 μm² per μm³ and ε is −2.6 + 9.4i. By 5 eV that cross-section has risen further, to 63. The sphere's plasmon needs ε₁ near −3.5 and a small ε₂.", "From 5.44 eV to 5.59 eV, ε₁ is negative for one polarisation and positive for another, and that is the widest of several such stretches. But to count as hyperbolic it has to be larger in size than ε₂ in both, and no such range is 0.05 eV wide. Within that stretch it comes nearest at 5.52 eV, where ε is −0.11 + 6.7i nearly perpendicular to the bc plane and 0.11 + 6.7i along b."]}, "run_times": {"this_property": ["r²SCAN+rVV10 single point with independent-particle optics (12 atoms, 6×6×6 k-mesh, 114 empty bands): 43 min on 16 vCPUs (AMD EPYC)."]}}